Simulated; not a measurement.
{"formula": "BaSrCdAs2", "space_group": "Cmc2_1", "property": "spin–orbit splittings at the band edges", "method": {"name": "r²SCAN with spin–orbit coupling", "program": "dft", "known_error": "In our tests on 11 semiconductors with no atom heavier than tellurium, r²SCAN's split-off energies were typically 5% under the measured ones (in Carrier and Wei, arXiv:cond-mat/0403409), while its gaps are usually too narrow, and its spin splittings have had only one test against measurement (Sakano et al., arXiv:1205.3005)."}, "notes": ["The bands, and so the gap, were made self-consistent with spin–orbit coupling, with no atom moved."], "caution": "The crystal's structure or ground state is in some doubt; see the notes after the results.", "structure": {"cell": {"a": 4.53, "b": 17.587, "c": 7.545}, "sites": [["Ba", "4a", 0, 0.2022, 0], ["Sr", "4a", 0, 0.0304, 0.3249], ["Cd", "4a", 0, 0.4063, 0.1664], ["As", "4a", 0, 0.1684, 0.5716], ["As", "4a", 0, 0.441, 0.5331]], "relaxed_in": "r²SCAN+rVV10", "starting_structure": "a calculated one, made by putting other elements into a structure from the Materials Project or the Crystallography Open Database and relaxing it with the learned potential PET-OMat"}, "values": {"r²SCAN_gap_without_the_coupling_eV": 1.01, "r²SCAN_gap_with_the_coupling_eV": 0.96, "valence_top_at": "Γ", "conduction_bottom_at": "Γ", "valence_split_off_energy_eV": 0.23, "valence_spin_splitting_meV": 0, "valence_spin_splitting_coefficient_α_eV_Å": 0.15, "conduction_spin_splitting_meV": 0, "conduction_spin_splitting_coefficient_α_eV_Å": "under 0.05"}, "ground_state": {"method": "r²SCAN+rVV10", "program": "dft", "energy_above_hull_meV_per_atom": 0, "magnetic_order": "none"}, "notes_on_the_results": {"notes": ["Without the coupling, the valence edge at Γ has three levels within 223 meV. With it, the second pair of levels there lies 112 meV lower than the first, and the third 344 meV lower. That fits one threefold level which the crystal field has split, with a split-off energy of 233 meV, though the levels' orbitals weren't examined.", "Without the coupling, the conduction edge isn't a threefold level that lies clear of the other bands, so it gets no split-off energy.", "Spins at the valence edge: the band's two branches lie within 1 meV of each other. Near Γ they part by 2αk, with a linear coefficient α of 0.15 eV Å along [1 0 0], 0.10 along [0 1 0], and next to nothing at right angles to both. The spins turn the opposite way to k as k goes round the point, in Dresselhaus's pattern. Their component along any one axis makes up at most 84% of their squared length, with each direction of k weighted by its splitting squared. But the spin–orbit field that splits the branches keeps less to one axis than the spins do, since they follow it more fully along some axes than along others. The field's share, which is the largest α² over the sum of α² along α's three principal axes, is 67%, and counts as the overall share. Rashba's pattern makes up 13% of the spins' squared length, with the same weights.", "Spins at the conduction edge: the band's two branches lie within 1 meV of each other. Near Γ they have no splitting that is linear in k, or one with a coefficient under 0.05 eV Å. The fit gives about 0.032, which is too small to be resolved here.", "The remaining notes are on the crystal's structure and ground state.", "At its size, the gap in r²SCAN+rVV10 is typically 20 to 40% too narrow, by our tests, and can be under half the real one."]}, "run_times": {"this_property": ["r²SCAN single point, 2 runs (10 atoms): 6 s (36 k-points) and 29 s (160 k-points) on 4 vCPUs (AMD EPYC).", "r²SCAN single point with band energies, 2 runs (10 atoms, 36 k-points): 15 s (bands at 4 k-points) and 40 s (bands at 62 k-points) on 4 vCPUs (AMD EPYC).", "r²SCAN+SOC single point with band energies (10 atoms, 36 k-points, with a search for the band edges over many further k-points): 58 s on 16 vCPUs (AMD EPYC).", "Together these used 21 vCPU-minutes."]}}